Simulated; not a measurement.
{"formula": "SrCuAlSe3", "space_group": "P2_1/m", "property": "relaxed structure and formation energy", "method": {"name": "r²SCAN", "program": "dft", "known_error": "On compounds other than oxides and halides in our tests, it missed measured formation enthalpies by 0.06 eV per atom and volumes by 1.6% on average. Its competing phases and elements may have used any of our builds. Put on one zero, their energies agreed within 0.13 meV per atom in nine of ten, but about one magnetic run in fifty ended in another state."}, "notes": ["A learned potential took the relaxation's first steps, and DFT finished it. No distortion of lower symmetry was looked for, except any that an order of spins or orbitals brings, so the crystal may be unstable against one.", "The hull is built from a list of measured and predicted phases of these elements, in the same method. Most of those were relaxed by a learned potential and then loosely by DFT, which in a few left the potential's cell as it was.", "In our tests the cohesive energies of 22 transition metals missed by 0.4 eV per atom on average, and a compound carries its elements' errors in proportion.", "A label such as Se1 counts that element's sites, in the structure's order.", "Our list of phases has no other structure of this formula, so none was compared.", "r²SCAN puts Cu's and Ag's filled d levels too high, so such a compound's gap is typically 0.6 to 1.1 eV too narrow, and can close."], "structure": {"cell": {"a": 8.087, "b": 3.926, "c": 8.738, "beta": 105.47}, "sites": [["Sr", "2e", 0.1955, 0.25, 0.2542], ["Cu", "2e", 0.0667, 0.25, 0.5783], ["Al", "2e", 0.6674, 0.25, 0.1502], ["Se", "2e", 0.1213, 0.25, 0.8678], ["Se", "2e", 0.5529, 0.25, 0.8529], ["Se", "2e", 0.7532, 0.25, 0.4527]], "relaxed_in": "r²SCAN", "before_relaxation": {"source": "a calculated one from the Open Quantum Materials Database", "space_group": "P2_1/m", "cell": {"a": 8.107, "b": 3.953, "c": 8.808, "beta": 105.31}, "sites": [["Sr", "2e", 0.1954, 0.25, 0.2554], ["Cu", "2e", 0.0679, 0.25, 0.5794], ["Al", "2e", 0.6679, 0.25, 0.1499], ["Se", "2e", 0.1206, 0.25, 0.8691], ["Se", "2e", 0.5533, 0.25, 0.853], ["Se", "2e", 0.7515, 0.25, 0.4527]]}}, "values": {"formation_energy_eV_per_atom": -1.203, "energy_above_hull_meV_per_atom": 95, "cohesive_energy_eV_per_atom": 4.01, "band_gap_eV": 1.17, "gap_is_direct": false, "least_direct_gap_eV": 1.22, "density_g_per_cm3": 5.16, "volume_Å3_per_atom": 22.28, "magnetic_order": "none", "dimensions_of_bonding": 3, "is_polar": false, "nearest_neighbours_Å": {"Cu–Se": 2.45, "Al–Se": 2.51, "Sr–Se": 3.14}, "neighbours": {"Sr": "7 Se at 3.14 to 3.27 Å and 1 Cu at 3.27 Å", "Cu": "4 Se (1 at 2.45, 1 at 2.48 and 2 at 2.50 Å) and 2 Cu at 2.47 Å [CuSe₄, with angles of 99, 103, 110 and 121°]", "Al": "6 Se at 2.51 to 2.65 Å [AlSe₆ octahedron, angles 84 to 96°]", "Se1": "1 Cu at 2.45 Å, 2 Al at 2.63 Å and 3 Sr (2 at 3.18 and 1 at 3.27 Å)", "Se2": "3 Al (1 at 2.51 and 2 at 2.65 Å) and 2 Sr at 3.14 Å", "Se3": "3 Cu (1 at 2.48 and 2 at 2.50 Å), 1 Al at 2.55 Å and 2 Sr at 3.17 Å"}, "shortest_distances_of_other_pairs_Å": {"Cu–Al": 3.37, "Al–Al": 3.78, "Sr–Sr": 3.93}, "lowest_mixture_of_other_formulas": [{"formula": "SrAl2Se4", "space_group": "Cccm", "share_of_atoms": 0.583, "formation_energy_eV_per_atom": -1.477, "structure_is_from": "the Materials Project"}, {"formula": "Cu3Se2", "space_group": "P-42_1m", "share_of_atoms": 0.208, "formation_energy_eV_per_atom": -0.191, "structure_is_from": "the Materials Project"}, {"formula": "SrSe", "space_group": "Fm-3m", "share_of_atoms": 0.167, "formation_energy_eV_per_atom": -2.376, "structure_is_from": "the Materials Project"}, {"formula": "Cu", "share_of_atoms": 0.042}], "energy_above_that_mixture_meV_per_atom": 95}, "notes_on_the_results": {"notes": ["Through its 7 Se, Sr shares faces with 2 Sr, edges with 2 Sr, 3 Cu and 4 Al, and corners with 3 Cu and 6 Al. Through its 4 Se, Cu shares edges with 3 Sr, 2 Cu and 2 Al, and corners with 3 Sr, 2 Cu (Cu–Se–Cu 103°) and 1 Al. Through its 6 Se, Al shares edges with 4 Sr, 2 Cu and 4 Al, and corners with 6 Sr and 1 Cu.", "The formation energy is relative to fcc Sr (ferromagnetic in r²SCAN, unlike the real metal; the moments lower that metal by about 8 meV per Sr atom), fcc Cu, fcc Al and trigonal Se.", "No moments survive from a start with parallel spins.", "The band gap is indirect, from Γ to the zone-boundary point k = (0, 0, 0.5). The least direct gap lies at the zone-boundary point k = (0, 0, 0.5). Here k is in the reciprocal axes of the conventional cell."]}, "run_times": {"relaxation_and_ground_state": ["The learned potential PET-MAD, first guess at the structure, which DFT may not use (12 atoms): 8 s on 4 vCPUs (Intel Xeon).", "r²SCAN single point, 2 runs (12 atoms): 15 s (36 k-points, spin-polarised) and 31 s (150 k-points) on 4 vCPUs (AMD EPYC).", "r²SCAN relaxation (12 atoms, 36 k-points, 6 steps): 18 s on 4 vCPUs (AMD EPYC).", "r²SCAN single point with band energies (12 atoms, 36 k-points, bands at 84 k-points): 10 s on 16 vCPUs (AMD EPYC).", "r²SCAN single point with band energies (12 atoms, 36 k-points, bands at 21 k-points): 18 s on 4 vCPUs (AMD EPYC).", "Together these used 8.7 vCPU-minutes."]}}